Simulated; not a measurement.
{"formula": "NaNiPaSe3", "space_group": "Cmcm", "property": "spin–orbit splittings at the band edges", "method": {"name": "r²SCAN with spin–orbit coupling", "program": "dft", "known_error": "In our tests on 11 semiconductors with no atom heavier than tellurium, r²SCAN's split-off energies were typically 5% under the measured ones (in Carrier and Wei, arXiv:cond-mat/0403409), while its gaps are usually too narrow, and its spin splittings have had only one test against measurement (Sakano et al., arXiv:1205.3005)."}, "notes": ["The bands, and so the gap, were made self-consistent with spin–orbit coupling, with no atom moved.", "The crystal has an inversion, which with time reversal keeps every level twofold, so no band's spins are split.", "Coordinates of k are in the reciprocal axes of the conventional cell.", "The remaining notes are on the crystal's structure and ground state.", "Few compounds of Pa have been made, so a missing competing phase is likelier than usual.", "With spin–orbit coupling a gap in r²SCAN is usually too narrow, so it needn't be nearer the real one than the gap without."], "structure": {"cell": {"a": 3.96, "b": 13.62, "c": 10.326}, "sites": [["Na", "4c", 0, 0.2477, 0.25], ["Ni", "4c", 0, 0.5227, 0.25], ["Pa", "4a", 0, 0, 0], ["Se", "4c", 0, 0.9203, 0.25], ["Se", "8f", 0, 0.3645, 0.5745]], "relaxed_in": "r²SCAN", "starting_structure": "a calculated one from the Alexandria database"}, "values": {"r²SCAN_gap_without_the_coupling_eV": 0.51, "r²SCAN_gap_with_the_coupling_eV": 0.36, "valence_top_at": "Γ", "conduction_bottom_at": "near k = (0.53, 0.17, 0)", "valence_spin_splitting_meV": 0, "valence_spin_splitting_coefficient_α_eV_Å": 0, "conduction_spin_splitting_meV": 0, "conduction_spin_splitting_coefficient_α_eV_Å": 0}, "ground_state": {"method": "r²SCAN", "program": "dft", "energy_above_hull_meV_per_atom": 0, "magnetic_order": "none"}, "notes_on_the_results": {"notes": ["Without the coupling, neither edge is a threefold level that lies clear of the other bands, so no split-off energy is given.", "The remaining notes are on the crystal's structure and ground state.", "At its size, the gap in r²SCAN is typically 20 to 40% too narrow, by our tests, and can be under half the real one."]}, "run_times": {"this_property": ["r²SCAN+SOC single point with band energies (12 atoms, 81 k-points, with a search for the band edges over many further k-points): 42 s on 16 vCPUs (Intel Xeon)."]}}